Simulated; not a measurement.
{"formula": "LaMnAs2", "space_group": "P4/nmm", "property": "relaxed structure and formation energy", "method": {"name": "r²SCAN", "program": "dft", "known_error": "On magnetic metals in our tests, it missed measured formation enthalpies by 0.08 eV per atom and volumes by 2% on average. Its competing phases and elements may have used any of our builds. Put on one zero, their energies agreed within 0.13 meV per atom in nine of ten, but about one magnetic run in fifty ended in another state."}, "notes": ["A learned potential took the relaxation's first steps, and DFT finished it. No distortion of lower symmetry was looked for, except any that an order of spins or orbitals brings, so the crystal may be unstable against one.", "The hull is built from a list of measured and predicted phases of these elements, in the same method. Most of those were relaxed by a learned potential and then loosely by DFT, which in a few left the potential's cell as it was.", "In our tests the cohesive energies of 22 transition metals missed by 0.4 eV per atom on average, and a compound carries its elements' errors in proportion.", "The states at the Fermi level are averaged over about 0.1 eV.", "A label such as As1 counts that element's sites, in the structure's order.", "Our list of phases has no other structure of this formula, so none was compared.", "A non-collinear magnetic order, of which none was calculated, may be lower.", "r²SCAN can give a metal moments that are too large, or that the real one lacks, and can choose the wrong order."], "caution": "Some of these results are doubtful; see the notes after them.", "values": {"formation_energy_eV_per_atom": -1.046, "energy_above_hull_meV_per_atom": 96, "cohesive_energy_eV_per_atom": 4.27, "band_gap_eV": 0.0, "states_at_fermi_level_per_eV_per_atom": 0.38, "unenhanced_sommerfeld_coefficient_mJ_per_K2_per_mol_of_atoms": 0.89, "density_g_per_cm3": 6.47, "volume_Å3_per_atom": 22.05, "magnetic_order": "antiferromagnetic", "kind_of_order_is_decided_in_this_method": true, "net_moment_μB_per_formula_unit": 0.0, "dimensions_of_bonding": 3, "is_polar": false, "nearest_neighbours_Å": {"Mn–As": 2.58, "As–As": 2.87, "La–As": 3.12}, "neighbours": {"La": "8 As (4 at 3.12 and 4 at 3.18 Å) and 4 Mn at 3.60 Å", "Mn": "4 As at 2.58 Å, 4 Mn at 2.87 Å and 4 La at 3.60 Å [MnAs₄ tetrahedron, angles 104 to 112°]", "As1": "4 As at 2.87 Å and 4 La at 3.12 Å", "As2": "4 Mn at 2.58 Å and 4 La at 3.18 Å"}, "lowest_mixture_of_other_formulas": [{"formula": "LaAs", "space_group": "Fm-3m", "share_of_atoms": 0.5, "formation_energy_eV_per_atom": -1.838, "structure_is_from": "the Materials Project"}, {"formula": "MnAs", "space_group": "P6_3/mmc", "share_of_atoms": 0.5, "formation_energy_eV_per_atom": -0.446, "structure_is_from": "the Materials Project"}], "energy_above_that_mixture_meV_per_atom": 96}, "structure": {"origin_choice": 2, "cell": {"a": 4.064, "c": 10.679}, "sites": [["La", "2c", 0.25, 0.25, 0.2777], ["Mn", "2a", 0.75, 0.25, 0], ["As", "2b", 0.75, 0.25, 0.5], ["As", "2c", 0.25, 0.25, 0.8506]], "relaxed_in": "r²SCAN", "before_relaxation": {"source": "a calculated one from the Alexandria database", "space_group": "P4/nmm", "origin_choice": 2, "cell": {"a": 3.926, "c": 10.721}, "sites": [["La", "2c", 0.25, 0.25, 0.2699], ["Mn", "2a", 0.75, 0.25, 0], ["As", "2b", 0.75, 0.25, 0.5], ["As", "2c", 0.25, 0.25, 0.8635]]}}, "notes_on_the_results": {"notes": ["Through its 8 As, La shares faces with 4 La, edges with 4 La and 4 Mn, and corners with 4 La and 8 Mn. Through its 4 As, Mn shares edges with 4 La and 4 Mn, and corners with 8 La and 4 Mn (Mn–As–Mn 104°).", "The formation energy is relative to double hcp La, antiferromagnetic δ-Mn (lower in r²SCAN than its usual form) and black As (not its usual form).", "In its magnetic order, a distortion strains the crystal by up to 0.9% and shifts atoms by up to 0.04 Å, which is averaged out in the structure that is given."]}, "run_times": {"relaxation_and_ground_state": ["The learned potential PET-OMat, first guess at the structure, which DFT may not use (8 atoms): 11 s on 4 vCPUs (Intel Xeon).", "r²SCAN single point, 10 runs (spin-polarised): from 9 s (8 atoms, 64 k-points) to 58 s (8 atoms, 576 k-points) on 4 vCPUs (Intel Xeon), summing to 4.0 min.", "r²SCAN single point, 10 runs (spin-polarised): from 6 s (16 atoms, 100 k-points, light settings) to 51 s (32 atoms, 144 k-points) on 16 vCPUs, summing to 3.7 min.", "r²SCAN relaxation, 9 runs (spin-polarised): from 10 s (8 atoms, 256 k-points, 7 steps) to 2.4 min (16 atoms, 288 k-points, 5 steps) on 16 vCPUs, summing to 7.5 min.", "r²SCAN single point with band energies (16 atoms, 240 k-points, bands at 198 k-points, spin-polarised): 2.3 min on 16 vCPUs (Intel Xeon).", "Together these used 3.9 vCPU-hours."]}}